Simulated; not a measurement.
{"formula": "Ca7VN6", "space_group": "Pbcn", "property": "Bader charges", "method": {"name": "r²SCAN, with Bader's analysis of the density", "program": "our DFT code", "known_error": "In our tests on over 100 crystals, our DFT code's and VASP's mean charges of an element differed by 0.01 e in the median, and by about 0.3 e at most, in perchlorates, where our DFT code's match a calculation with all the electrons."}, "notes": ["Sites are numbered by element in the order of the structure's list, and are given only where an element's atoms differ by 0.05 e or more.", "A Bader charge is not an oxidation state: in a salt it's usually smaller, and in an alloy it also counts how the atoms share the space.", "Our own script averages the atoms' charges, and gives any maximum of the density on a bond between two like atoms of a non-metal or metalloid to those atoms.", "The remaining notes are on the crystal's structure and ground state.", "r²SCAN can choose the wrong magnetic order, or give one to a crystal that really has none."], "caution": "The crystal's structure or ground state is in some doubt; see the notes after the results.", "values": {"mean_charges_e": {"Ca": 1.36, "V": 1.81, "N": -1.89}, "charges_of_unlike_sites_e": {"Ca1": 1.22, "Ca2": 1.4, "Ca3": 1.38, "Ca4": 1.38, "N1": -1.8, "N2": -1.84, "N3": -2.02}, "mean_basin_volumes_Å3": {"Ca": 13.9, "V": 8.0, "N": 19.5}}, "structure": {"cell": {"a": 11.002, "b": 6.276, "c": 12.868}, "sites": [["Ca", "4c", 0, 0.0546, 0.25], ["Ca", "8d", 0.0356, 0.2306, 0.5217], ["Ca", "8d", 0.2106, 0.3893, 0.1199], ["Ca", "8d", 0.2332, 0.3404, 0.872], ["V", "4c", 0, 0.5563, 0.25], ["N", "8d", 0.0589, 0.3895, 0.3545], ["N", "8d", 0.1233, 0.2735, 0.7027], ["N", "8d", 0.1636, 0.0859, 0.9952]], "relaxed_in": "r²SCAN", "starting_structure": "a calculated one from the Materials Project"}, "ground_state": {"method": "r²SCAN", "program": "our DFT code", "energy_above_hull_meV_per_atom": 83, "magnetic_order": "antiferromagnetic"}, "notes_on_the_results": {"notes": ["The remaining notes are on the crystal's structure and ground state.", "In r²SCAN, a gap as narrow as this crystal's is often half the real one, or less."]}, "run_times": {"this_property": ["Our DFT code, r²SCAN single point with Bader charges (112 atoms, 36 k-points, spin-polarised): 14 min on 16 vCPUs (Intel Xeon)."]}}